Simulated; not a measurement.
{"formula": "CoSe2", "space_group": "Pa-3", "property": "sound speeds, the Debye temperature, and rough estimates of the thermal conductivity", "method": {"name": "Christoffel's equation for sound, starting from the crystal as relaxed in rev-vdW-DF2", "program": "VASP 6.6.1", "run_in": "rev-vdW-DF2", "by_quantity": ["Debye temperature, longitudinal speed of sound, transverse speed of sound: rev-vdW-DF2, from the elastic constants"], "in_general": "The elastic constants, from strained cells in the ground state's own method, give the speeds and the Debye temperature. Cahill's model gives the conductivity of a glass, and Slack's formula a rough one for the crystal, with no scattering calculated and the anharmonicity guessed from Poisson's ratio. In our test on 51 measured crystals, with r²SCAN's elastic constants, Slack's was typically off by a factor of 2.6, either way. The ground state's own program gives the stresses. Our own scripts fit the elastic constants to them, and apply the published formulas.", "caveats": ["The ground state's runs didn't search the filling of the open d or f shell, so a state of lower energy, perhaps with a gap, may have been missed."]}, "caution": "Some of these results are doubtful; see the notes after them.", "structure": {"cell": {"a": 5.804}, "sites": [["Co", "4a", 0, 0, 0], ["Se", "8c", 0.3717, 0.3717, 0.3717]], "relaxed_in": "rev-vdW-DF2", "starting_structure": "a measured one from the Crystallography Open Database"}, "values": {"longitudinal_sound_speed_of_a_polycrystal_in_km/s": 5.15, "shear_sound_speed_of_a_polycrystal_in_km/s": 3.1, "Debye_mean_of_the_sound_speeds_in_km/s": 3.42, "highest_sound_speed_in_any_direction_in_km/s": 5.44, "lowest_sound_speed_in_any_direction_in_km/s": 2.89, "acoustic_impedance_of_a_polycrystal_in_MRayl": 37.9, "Debye_temperature_from_the_elastic_constants_in_K": 402, "least_lattice_thermal_conductivity_at_300_K_by_Cahill's_model_in_W/(m_K)": 0.89, "lattice_thermal_conductivity_at_300_K_by_Slack's_formula_in_W/(m_K)": null}, "notes_on_the_results": {"notes": ["Sound, from the elastic constants by VASP's rev-vdW-DF2: in a polycrystal 5.15 km/s lengthwise and 3.10 in shear, from a bulk modulus of 101 GPa, a shear modulus of 71.0 GPa and a density of 7.37 g/cm³. Its acoustic impedance is 37.9 MRayl.", "The three waves' speeds in km/s are 5.44, 2.89 and 2.89 along a. Over all directions they range from 2.89 to 5.44.", "Debye temperature: 402 K, from a mean speed of 3.42 km/s, which is over the single crystal's directions and weights the slowest waves most.", "Cahill's model gives 0.89 W/(m K) at 300 K for the conductivity that its lattice would have as a glass, which is roughly the least that it could have.", "In rev-vdW-DF2 it is a metal, whose electrons carry and scatter heat, so Slack's estimate is left out.", "The constants are rough, as the moments change abruptly under strain."], "on_the_method": {"caveats": ["The constants are rough, as the moments change abruptly under strain."]}}, "run_times": {"this_calculation": ["The learned potential PET-OMat, finite-difference Hessian to precondition DFT's relaxation, 3 runs (12 atoms): 11 s each on 4 vCPUs (AMD EPYC), summing to 33 s.", "VASP, rev-vdW-DF2 relaxation in a fixed cell for the elastic constants, 3 runs (12 atoms, 10×10×10 k-mesh, spin-polarised): from 17 min (2 steps) to 2.0 h (3 steps) on 16 vCPUs (AMD EPYC), summing to 2.9 h.", "Together these used 47 vCPU-hours."]}}